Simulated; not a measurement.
{"formula": "Rb4In2S5", "space_group": "P-1", "property": "effective masses", "method": {"name": "r²SCAN+rVV10 without spin–orbit coupling or phonons, as the bare bands' conductivity masses, averaged over each edge's carriers at 300 K", "program": "The DFT code and BoltzTraP2 26.3.1", "known_error": "We have no test on bands as narrow as its holes', whose masses depend strongly on the functional, and whose real carriers often hop as small polarons, while in our tests the electrons' masses of 12 semiconductors were 8% off HSE06's."}, "notes": ["A carrier's mass is the harmonic mean over directions.", "The distance to the next band is the least at one k-point, among the states within 0.1 eV of the edge.", "A density-of-states mass gives the effective density of states at 300 K, and can lie under the conductivity mass where a band isn't parabolic.", "Values are capped at 50 mₑ. A heavier mass is only rough, and the interpolation's noise can make it far too light.", "The remaining notes are on the crystal's structure and ground state.", "The gap in r²SCAN+rVV10 is typically 20 to 30% too narrow, by our tests."], "structure": {"cell": {"a": 7.529, "b": 9.31, "c": 10.845, "alpha": 73, "beta": 70.46, "gamma": 85.87}, "sites": [["Rb", "2i", 0.0059, 0.2891, 0.4136], ["Rb", "2i", 0.0399, 0.6845, 0.0479], ["Rb", "2i", 0.27, 0.9716, 0.1616], ["Rb", "2i", 0.3813, 0.3204, 0.5887], ["In", "2i", 0.3761, 0.9078, 0.6714], ["In", "2i", 0.4698, 0.5041, 0.159], ["S", "2i", 0.2279, 0.0221, 0.8498], ["S", "2i", 0.2397, 0.6102, 0.3197], ["S", "2i", 0.2847, 0.0196, 0.4588], ["S", "2i", 0.3002, 0.6319, 0.7325], ["S", "2i", 0.3251, 0.3407, 0.0694]], "relaxed_in": "r²SCAN+rVV10", "starting_structure": "a calculated one from the Materials Project"}, "values": {"electron_mass_mₑ": 0.35, "electron_masses_by_direction_mₑ": {"at 14° from the normal to the ab plane": 0.32, "at 9° from [1−10]": 0.36, "at 22° from [110]": 0.4}, "electron_density_of_states_mass_mₑ": 0.35, "effective_density_of_conduction_states_at_300_K_per_cm3": 5.1e+18, "conduction_bottom_at": "Γ", "distance_to_the_next_conduction_band_eV": 0.92, "hole_mass_mₑ": 6.9, "hole_masses_by_direction_mₑ": {"at 8° from the normal to the bc plane": 3.0, "at 8° from c": 12, "at 4° from the normal to the ac plane": "over 50"}, "hole_density_of_states_mass_mₑ": 5.6, "effective_density_of_valence_states_at_300_K_per_cm3": 3.3e+20, "valence_top_at": "Γ", "distance_to_the_next_valence_band_eV": 0.13}, "ground_state": {"method": "r²SCAN+rVV10", "program": "dft", "energy_above_hull_meV_per_atom": 1, "magnetic_order": "none"}, "notes_on_the_results": {"notes": ["Holes, whose edge lies at Γ: 2.99 mₑ at 8° from the normal to the bc plane, 12.3 at 8° from c and 54 at 4° from the normal to the ac plane, with a harmonic mean of 6.91. Their density-of-states mass, with all bands and valleys, is 5.57 mₑ. At the edge's own wavevector, the next band lies 0.16 eV lower. Among the states within 0.1 eV of the edge, that vertical distance falls to about 0.13 eV."]}, "run_times": {"this_property": ["r²SCAN+rVV10 single point with band energies, 6 runs (22 atoms, 18 k-points): from 16 s (bands at 50 k-points) to 82 s (bands at 320 k-points) on 16 vCPUs (AMD EPYC), summing to 3.7 min.", "BoltzTraP2, band interpolation and Boltzmann transport (22 atoms, 8 bands, 467 irreducible k-points): 29 s on 4 vCPUs (AMD EPYC).", "Together these used 61 vCPU-minutes."]}}